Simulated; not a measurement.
{"formula": "Zr2Cr3Ir", "space_group": "Cmcm", "property": "magnetic moments under pressure", "method": {"name": "r²SCAN, from cells of slightly less and more volume with the shape and atoms relaxed, at 0 K", "program": "dft", "known_error": "In our tests of r²SCAN on three strongly magnetic metals, the net moment's fall with pressure was within 12% of the measured one in two of them, but three times too small in YFe₂, and in 29 crystals whose d ln m/d ln V was 1 or more, another meta-GGA found no magnetic order in half, and typically differed by a factor of two in the rest."}, "notes": ["r²SCAN can give V, Cr or Mn moments that are too large, or that the real metal lacks, and may then make it far too soft. In one test, on ten metals in which a third or more of the atoms were of those elements and had at least 1 μB, three bulk moduli were 24 to 43% below the measured ones, and the rest within 18%.", "The values leave out spin–orbit coupling.", "The remaining notes are on the crystal's structure and ground state.", "r²SCAN puts the magnetic metals Cr, Fe and Co too low in energy beside many of their compounds, so one that has been made can seem unstable, most of all where that element is among its competing phases.", "r²SCAN can give a metal moments that are too large, or that the real one lacks, and can choose the wrong order."], "caution": "The crystal's structure or ground state is in some doubt; see the notes after the results.", "structure": {"cell": {"a": 5.286, "b": 8.56, "c": 8.661}, "sites": [["Zr", "8f", 0, 0.3348, 0.0641], ["Cr", "4c", 0, 0.8264, 0.25], ["Cr", "8g", 0.248, 0.5859, 0.25], ["Ir", "4a", 0, 0, 0]], "relaxed_in": "r²SCAN", "starting_structure": "a calculated one, made by putting other elements into a structure from the Materials Project or the Crystallography Open Database and relaxing it with the learned potential PET-OMat"}, "values": {"log_moment_slope_with_log_volume": 2.14, "hydrostatic_bulk_modulus_GPa": 132}, "ground_state": {"method": "r²SCAN", "program": "dft", "energy_above_hull_meV_per_atom": 115, "magnetic_order": "ferrimagnetic"}, "notes_on_the_results": {"notes": ["With 2% less and more volume (steps of 0.02 in ln V), and the shape and atoms relaxed, in the same magnetic order, the pressure changes by +2.72 and −2.55 GPa, which is a bulk modulus of 132 GPa. Each 1% of volume changes a by 0.41%, b by 0.31% and c by 0.28%.", "The integral of the spin density's size, which is 1.52 μB per atom, changes by −4.51% when squeezed and by +4.06% when stretched, so d ln m/d ln V is 2.14. The net moment changes by −0.098 and +0.086 μB per formula unit.", "The remaining notes are on the crystal's structure and ground state.", "The crystal's relaxation began in space group P6_3/mmc with 12 atoms in the primitive cell, and didn't keep that symmetry.", "A non-collinear magnetic order, of which none was calculated, is likely to be lower."]}, "run_times": {"this_property": ["r²SCAN relaxation in a fixed cell, 8 runs (12 atoms, 500 k-points, spin-polarised): from 37 s (2 steps) to 58 s (4 steps) on 16 vCPUs (AMD EPYC), summing to 5.9 min."]}}